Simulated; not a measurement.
{"formula": "Tl4HgPu3O12", "space_group": "C2/m", "property": "electric field gradients and quadrupole couplings", "method": {"name": "r²SCAN+U (U = 1 eV on Pu)", "program": "dft", "known_error": "These runs use the DFT code's usual PAW data, as the ground state did."}, "notes": ["The gradients are for atoms at rest. Vzz is the tensor's principal value of largest size. A coupling is the size of eQVzz/h, for the isotope's tabulated quadrupole moment Q (Stone, IAEA, INDC(NDS)-0833, 2021). A site's number counts its element's sites in the structure's order.", "Spin–orbit coupling is left out, which can move the gradients at and beside Tl, Hg and Pu. In our tests it moved some heavy elements' by next to nothing, and Bi's in Bi₂Se₃ by over half.", "We haven't compared a gradient at Tl1, Tl2 and Hg with measurement, so the known error doesn't cover it.", "The gradients are those of the magnetic state, whose order, uneven filling of the orbitals or slight distortion can give a site a gradient or an asymmetry that the structure's symmetry forbids. Where it makes a site's atoms differ, the largest is given. An NQR line leaves out the hyperfine field of that order, which would split it.", "The remaining notes are on the crystal's structure and ground state.", "The crystal's structure is within 0.1 Å of space group I4/m.", "r²SCAN+U can choose the wrong magnetic order, or give one to a crystal that really has none."], "caution": "Some of these results are doubtful; see the notes after them.", "values": {"sites": {"Tl1": {"Vzz_1e21_V_per_m2": -7.23, "asymmetry": 0.52}, "Tl2": {"Vzz_1e21_V_per_m2": -6.19, "asymmetry": 0.93}, "Hg": {"Vzz_1e21_V_per_m2": -52.0, "asymmetry": 0.03, "Vzz_axis": "along b (towards a neighbouring O)", "isotope": "201Hg", "quadrupole_coupling_size_MHz": 487, "highest_NQR_line_MHz": 244}, "Pu1": {"Vzz_1e21_V_per_m2": null}, "Pu2": {"Vzz_1e21_V_per_m2": null}, "Pu3": {"Vzz_1e21_V_per_m2": null}, "O1": {"Vzz_1e21_V_per_m2": 11.1, "asymmetry": 0.28, "isotope": "17O", "quadrupole_coupling_size_MHz": 6.85, "highest_NQR_line_MHz": 2.02}, "O2": {"Vzz_1e21_V_per_m2": 3.34, "asymmetry": 0.11, "isotope": "17O", "quadrupole_coupling_size_MHz": 2.06, "highest_NQR_line_MHz": 0.618}, "O3": {"Vzz_1e21_V_per_m2": 4.67, "asymmetry": 0.29, "isotope": "17O", "quadrupole_coupling_size_MHz": 2.89, "highest_NQR_line_MHz": 0.853}, "O4": {"Vzz_1e21_V_per_m2": 4.76, "asymmetry": 0.63, "isotope": "17O", "quadrupole_coupling_size_MHz": 2.94, "highest_NQR_line_MHz": 0.828}, "O5": {"Vzz_1e21_V_per_m2": 4.67, "asymmetry": 0.37, "isotope": "17O", "quadrupole_coupling_size_MHz": 2.89, "highest_NQR_line_MHz": 0.846}, "O6": {"Vzz_1e21_V_per_m2": 4.89, "asymmetry": 0.54, "isotope": "17O", "quadrupole_coupling_size_MHz": 3.03, "highest_NQR_line_MHz": 0.864}}}, "structure": {"cell": {"a": 12.415, "b": 8.485, "c": 8.802, "beta": 134.84}, "sites": [["Tl", "4e", 0.25, 0.25, 0], ["Tl", "4f", 0.25, 0.25, 0.5], ["Hg", "2a", 0, 0, 0], ["Pu", "2b", 0, 0.5, 0], ["Pu", "2c", 0, 0, 0.5], ["Pu", "2d", 0, 0.5, 0.5], ["O", "4g", 0, 0.2431, 0], ["O", "4h", 0, 0.2509, 0.5], ["O", "4i", 0.0112, 0, 0.3055], ["O", "4i", 0.2654, 0, 0.7734], ["O", "4i", 0.2944, 0, 0.2854], ["O", "4i", 0.4919, 0, 0.7605]], "relaxed_in": "r²SCAN+U (U = 1 eV on Pu)", "starting_structure": "a calculated one from the Alexandria database"}, "ground_state": {"method": "r²SCAN+U", "program": "dft", "energy_above_hull_meV_per_atom": 199, "magnetic_order": "ferromagnetic", "kind_of_order_is_decided_in_this_method": false}, "notes_on_the_results": {"notes": ["In 10²¹ V/m², Vzz comes out as −11.1 (asymmetry 0.12) at Pu1, +105 (asymmetry 0.51) at Pu2 and +103 (asymmetry 0.63) at Pu3. That isn't given as a value, since the f shell may be partly filled, and this calculation can't be relied on for which of its orbitals are filled.", "Where the asymmetry is near 1, Vzz's sign and axis say little.", "The remaining notes are on the crystal's structure and ground state.", "The crystal's relaxation began in space group Im-3m with 20 atoms in the primitive cell, and didn't keep that symmetry.", "The ground state's moments on plutonium are the spins alone, without the orbital moments that spin–orbit coupling brings. The real moments on plutonium, and their order, may be quite different, or they may vanish.", "The magnetic order is undecided, since an order that lay near or below parallel spins in rougher runs has no final run on this structure.", "The electrons with a U may settle in several states, and this is the lowest that a search found in this cell. An order of f orbitals can distort a crystal far more here than it really does."]}, "run_times": {"this_property": ["r²SCAN+U single point with electric field gradients (40 atoms, 54 k-points, spin-polarised): 7.0 min on 16 vCPUs (Intel Xeon)."]}}